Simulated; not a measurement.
{"material": "amorphous SiO₂/largely crystalline HfO₂ with an oxide layer of 50% Ga and 50% Ti", "family": "dipole layers between amorphous silica and largely crystalline hafnia", "design": {"dopant": "Ga", "codopant": "Ti", "share": 50}, "added_cations_1e14_per_cm2": {"Ga": 3.63, "Ti": 3.63}, "method": "Learned potentials made this structure. NEP89 quenched the two films, and PET-MAD relaxed them, and then, with every mass set to 25 u, melted the middle of the stack at 5000 K, held it at 3200 K for 4.5 ps, cooled it to 1400 K in 9 ps and then to 100 K, and relaxed it. r²SCAN at 500 eV (PAW, Γ point, dipole correction) then relaxed it for up to 12 steps, towards 0.12 eV/Å. Atoms tagged 0 stayed where the potentials put them, and those tagged 2 moved as one body. The undoped stacks' and crystalline oxides' values were calculated beforehand in the DFT code, with the same PAW files. A threshold shift is the vacuum step of a blank, which is the same stack with a layer of HfO₂, less this stack's.", "check_against_measurements": "This method missed its check: for six elements, differences between mean shifts were 0.32 V off, where 0.25 was allowed and predicting no change gives 0.44. That supports a large change's direction, and not its size. The other quantities are unchecked. No measured shift was compared for Ga. Measured with Ti alone, in other stacks: about +0.25 V for 1 nm of its oxide (Maeng et al., Applied Physics Letters 96, 082905, 2010).", "limits": "There is no silicon channel, gate metal or fixed charge, and the layer was put at the interface by hand. The potentials have no explicit long-range electrostatics. PET-MAD's energies favour large dipoles more than r²SCAN's do, so it probably exaggerates differences between layers. The slab's free faces can set its gap. The melt's height is fixed by an assumed volume for each oxide, which the added thickness mostly repeats.", "note": "This is one small glass. Its step scatters from glass to glass by 0.6 to 1.2 V, depending on the layer, so only the mean of many is a prediction. A state's shares are as the DFT code divides it among the atoms, and another division would give other shares.", "zero_of_the_shifts": "The blank only adds HfO₂ to HfO₂, which should shift nothing, yet its vacuum step lies 0.26 ± 0.05 V from that of the stack with no layer, for an unknown cause. So the zero of these shifts is unsure by about that much, and those from the blank were mostly more negative than the measured ones.", "threshold_shift_of_all_cells_V": {"mean": 0.102, "standard_error": 0.063, "cells": 127, "mean_from_the_stack_with_no_layer": 0.364}, "r2SCAN": {"vacuum_step_hafnia_less_silica_eV": -1.416, "slab_gap_eV": 3.695, "highest_filled_state_shares": {"Si": 0.0, "O": 0.96, "Hf": 0.03, "Ga": 0.0, "Ti": 0.01}, "lowest_empty_state_shares": {"Si": 0.0, "O": 0.22, "Hf": 0.03, "Ga": 0.01, "Ti": 0.74}, "threshold_shift_V": -0.2, "largest_force_left_eV_per_angstrom": 0.062, "dopants": {"Ga": {"effective_coordination_number": 3.95, "oxygen_bond_angstrom": 1.855, "share_of_its_oxygens_on_Si": 0.36, "share_of_its_oxygens_on_Hf": 0.43}, "Ti": {"effective_coordination_number": 4.36, "oxygen_bond_angstrom": 1.88, "share_of_its_oxygens_on_Si": 0.28, "share_of_its_oxygens_on_Hf": 0.56}}, "Si_O_Si_bridges": 43, "oxygens_on_one_Si": 10, "O_O_bonds": 0}, "structure_from_the_learned_potentials": {"cell_angstrom": [10.5, 10.5, 29.0], "elements": "Si O Si O O O O O O Si O O O O Si Si O Si O Si O O O O Si O Si Si O O Si O O Si Si Si O O O Si O Si O O O Si Si Si Si O O O O O O O O O O O Si Si O O Si O O Si O O O O Hf O O O O O O O O O O O Hf Hf Hf O Hf O O O O O Hf Hf O O Hf O Hf O O O Hf O O O O Hf Hf O O Hf O O O O Hf Hf O O Hf Hf O O Hf O O Hf O O O Hf Hf O O O Hf O Hf O Hf O O O O O O Ga Ti O O O Ga O O Ti Ga Ti O Ti O O O Ga", "tags": "1110101011001010111000011000011000001001101011011110011011100010000111001111212221121112122211122121222212112221222121112112111221111221122122221111111111111111111111", "positions_angstrom": [[4.779, 9.327, 11.416], [10.36, 0.925, 10.5], [2.688, 7.701, 13.129], [9.895, 1.526, 6.352], [3.894, 2.148, 12.787], [2.95, 8.216, 5.63], [3.979, 8.223, 12.28], [3.954, 6.67, 9.055], [2.186, 2.45, 14.874], [10.014, 1.012, 12.102], [7.539, 0.433, 5.584], [5.524, 9.154, 5.555], [1.555, 7.26, 12.037], [8.316, 4.594, 7.996], [7.607, 9.608, 11.586], [4.426, 3.384, 8.878], [4.315, 0.69, 16.206], [6.982, 5.328, 8.732], [2.095, 2.124, 10.714], [0.412, 2.685, 6.895], [1.203, 8.597, 7.541], [1.874, 0.763, 8.52], [1.94, 2.366, 6.479], [7.435, 5.69, 10.254], [8.184, 6.435, 11.501], [10.326, 4.081, 6.33], [7.068, 9.426, 6.025], [8.041, 10.284, 8.625], [0.317, 2.795, 8.524], [6.342, 6.793, 8.214], [9.223, 4.428, 15.525], [9.375, 7.399, 7.576], [2.1, 6.208, 7.124], [9.219, 7.242, 5.958], [4.06, 9.236, 6.285], [2.875, 1.327, 7.33], [10.07, 2.561, 12.532], [3.12, 4.274, 8.55], [8.546, 5.795, 5.633], [6.635, 5.32, 14.115], [6.135, 9.782, 12.213], [1.636, 7.568, 6.352], [8.092, 8.082, 11.507], [5.764, 4.244, 8.525], [5.318, 4.536, 13.557], [3.623, 1.781, 11.241], [8.265, 1.59, 6.461], [5.089, 7.756, 8.74], [0.626, 6.828, 10.78], [4.565, 2.801, 10.381], [7.621, 10.264, 10.132], [0.289, 7.352, 5.425], [3.415, 0.221, 6.286], [9.784, 6.106, 11.371], [5.389, 8.554, 10.115], [9.588, 9.929, 8.289], [7.469, 5.966, 12.859], [3.943, 0.177, 11.043], [8.549, 0.176, 12.474], [7.849, 1.303, 8.039], [10.303, 8.498, 8.339], [2.657, 5.803, 8.599], [1.488, 5.931, 9.732], [7.112, 9.356, 7.657], [8.732, 4.411, 6.452], [4.313, 8.902, 7.836], [8.168, 8.371, 5.424], [1.0, 1.68, 9.57], [0.447, 0.221, 13.142], [0.082, 8.095, 9.887], [4.19, 2.051, 7.975], [7.878, 3.098, 5.959], [3.992, 10.067, 17.959], [4.161, 3.349, 19.33], [2.222, 3.476, 17.557], [9.452, 8.84, 14.686], [0.701, 4.328, 23.575], [2.255, 4.311, 13.16], [4.203, 4.329, 23.575], [0.702, 9.578, 23.576], [9.454, 1.919, 21.566], [4.202, 0.822, 19.846], [10.365, 3.28, 15.21], [7.703, 9.576, 23.575], [7.627, 9.903, 18.384], [4.121, 4.525, 17.648], [5.855, 7.328, 19.413], [4.204, 9.577, 23.575], [2.589, 7.247, 19.386], [5.953, 9.894, 21.756], [5.951, 1.921, 21.566], [9.454, 9.894, 21.755], [7.536, 8.459, 19.828], [4.151, 6.028, 19.94], [7.9, 10.374, 14.836], [2.452, 8.427, 23.146], [4.199, 7.137, 23.513], [9.88, 5.832, 15.09], [9.454, 3.177, 23.148], [0.683, 6.586, 19.752], [4.203, 5.762, 22.045], [7.705, 4.328, 23.576], [7.705, 7.135, 23.516], [4.204, 1.887, 23.523], [9.309, 7.365, 19.441], [2.452, 4.646, 21.757], [2.882, 6.225, 17.537], [0.748, 3.456, 19.879], [9.454, 4.641, 21.753], [5.953, 3.177, 23.149], [9.454, 8.426, 23.147], [7.725, 0.809, 19.876], [0.703, 7.135, 23.52], [4.204, 0.515, 22.05], [2.447, 7.173, 21.562], [4.393, 3.54, 15.848], [0.704, 1.886, 23.521], [8.535, 10.375, 16.691], [7.494, 4.801, 18.155], [0.622, 10.308, 17.96], [2.455, 1.924, 21.568], [3.957, 8.509, 16.448], [9.678, 2.401, 19.544], [2.453, 3.179, 23.15], [0.68, 0.783, 19.904], [9.665, 9.219, 18.764], [2.378, 2.31, 19.475], [5.954, 4.644, 21.758], [5.954, 7.17, 21.564], [5.961, 2.116, 19.462], [5.756, 5.87, 17.933], [6.061, 3.316, 17.691], [7.748, 5.946, 19.843], [7.704, 0.512, 22.048], [0.702, 5.764, 22.046], [6.807, 1.543, 15.084], [10.347, 1.794, 17.747], [7.703, 1.885, 23.518], [0.704, 0.514, 22.049], [8.772, 6.893, 17.528], [7.705, 5.761, 22.046], [9.456, 7.17, 21.564], [5.953, 8.427, 23.146], [2.454, 9.898, 21.758], [0.876, 0.366, 15.959], [6.189, 6.381, 15.252], [6.53, 9.138, 14.895], [7.739, 4.31, 14.839], [2.407, 1.001, 17.892], [9.676, 7.393, 15.962], [5.53, 1.932, 16.252], [6.003, 0.753, 17.962], [0.876, 8.167, 16.218], [9.019, 4.203, 17.117], [5.676, 7.969, 15.961], [2.199, 9.006, 13.96], [6.207, 8.583, 17.684], [0.678, 9.651, 14.623], [2.562, 7.364, 16.034], [1.32, 2.319, 16.436], [4.297, 8.556, 19.447], [3.74, 3.597, 13.902], [2.126, 9.043, 18.465], [7.803, 3.325, 19.512], [2.977, 6.679, 14.365], [0.883, 3.205, 13.614]]}, "structure_after_r2SCAN": {"cell_angstrom": [10.5, 10.5, 29.0], "elements": "Si O Si O O O O O O Si O O O O Si Si O Si O Si O O O O Si O Si Si O O Si O O Si Si Si O O O Si O Si O O O Si Si Si Si O O O O O O O O O O O Si Si O O Si O O Si O O O O Hf O O O O O O O O O O O Hf Hf Hf O Hf O O O O O Hf Hf O O Hf O Hf O O O Hf O O O O Hf Hf O O Hf O O O O Hf Hf O O Hf Hf O O Hf O O Hf O O O Hf Hf O O O Hf O Hf O Hf O O O O O O Ga Ti O O O Ga O O Ti Ga Ti O Ti O O O Ga", "tags": "1110101011001010111000011000011000001001101011011110011011100010000111001111212221121112122211122121222212112221222121112112111221111221122122221111111111111111111111", "positions_angstrom": [[4.782, 9.329, 11.36], [10.321, 0.912, 10.411], [2.686, 7.707, 13.032], [9.895, 1.526, 6.352], [3.875, 2.174, 12.758], [2.95, 8.216, 5.63], [3.976, 8.207, 12.186], [3.954, 6.67, 9.055], [2.064, 2.573, 14.652], [9.97, 1.017, 12.0], [7.539, 0.433, 5.584], [5.524, 9.154, 5.555], [1.524, 7.292, 11.982], [8.316, 4.594, 7.996], [7.591, 9.599, 11.555], [4.426, 3.384, 8.878], [4.181, 0.827, 15.966], [6.975, 5.331, 8.704], [2.073, 2.102, 10.712], [0.412, 2.685, 6.895], [1.203, 8.597, 7.541], [1.874, 0.763, 8.52], [1.94, 2.366, 6.479], [7.425, 5.721, 10.211], [8.188, 6.442, 11.452], [10.326, 4.081, 6.33], [7.068, 9.426, 6.025], [8.041, 10.284, 8.625], [0.317, 2.795, 8.524], [6.33, 6.784, 8.16], [9.131, 4.496, 15.405], [9.375, 7.399, 7.576], [2.1, 6.208, 7.124], [9.219, 7.242, 5.958], [4.06, 9.236, 6.285], [2.875, 1.327, 7.33], [9.973, 2.563, 12.41], [3.12, 4.274, 8.55], [8.546, 5.795, 5.633], [6.538, 5.38, 13.995], [6.121, 9.779, 12.178], [1.636, 7.568, 6.352], [8.098, 8.085, 11.475], [5.764, 4.244, 8.525], [5.254, 4.613, 13.351], [3.609, 1.775, 11.22], [8.265, 1.59, 6.461], [5.092, 7.746, 8.715], [0.608, 6.821, 10.742], [4.553, 2.8, 10.376], [7.596, 10.271, 10.118], [0.289, 7.352, 5.425], [3.415, 0.221, 6.286], [9.777, 6.09, 11.332], [5.42, 8.554, 10.076], [9.588, 9.929, 8.289], [7.483, 5.953, 12.797], [3.943, 0.18, 11.006], [8.517, 0.195, 12.42], [7.849, 1.303, 8.039], [10.303, 8.498, 8.339], [2.657, 5.803, 8.599], [1.477, 5.925, 9.712], [7.112, 9.356, 7.657], [8.732, 4.411, 6.452], [4.313, 8.902, 7.836], [8.168, 8.371, 5.424], [0.992, 1.678, 9.55], [0.464, 0.204, 12.952], [0.066, 8.1, 9.881], [4.19, 2.051, 7.975], [7.878, 3.098, 5.959], [3.823, 10.243, 17.718], [4.032, 3.532, 19.074], [2.099, 3.637, 17.302], [9.373, 8.926, 14.505], [0.544, 4.551, 23.309], [2.162, 4.374, 12.889], [4.046, 4.552, 23.309], [0.545, 9.801, 23.31], [9.297, 2.142, 21.3], [4.035, 1.016, 19.58], [10.231, 3.351, 15.007], [7.546, 9.8, 23.309], [7.494, 10.059, 18.181], [3.995, 4.674, 17.392], [5.713, 7.499, 19.161], [4.047, 9.8, 23.309], [2.441, 7.437, 19.134], [5.796, 10.118, 21.49], [5.794, 2.144, 21.3], [9.297, 10.117, 21.489], [7.404, 8.635, 19.618], [4.008, 6.234, 19.694], [7.851, 10.486, 14.681], [2.295, 8.65, 22.88], [4.042, 7.36, 23.247], [9.765, 5.881, 14.891], [9.297, 3.4, 22.882], [0.538, 6.754, 19.517], [4.046, 5.985, 21.779], [7.548, 4.551, 23.31], [7.548, 7.359, 23.25], [4.047, 2.11, 23.256], [9.164, 7.505, 19.19], [2.296, 4.869, 21.491], [2.743, 6.356, 17.341], [0.605, 3.657, 19.605], [9.297, 4.864, 21.487], [5.796, 3.4, 22.883], [9.297, 8.649, 22.88], [7.587, 1.013, 19.617], [0.546, 7.358, 23.253], [4.047, 0.738, 21.784], [2.29, 7.396, 21.296], [4.265, 3.675, 15.606], [0.547, 2.11, 23.255], [8.494, 10.529, 16.53], [7.358, 4.98, 17.873], [0.432, 10.484, 17.751], [2.298, 2.148, 21.301], [3.855, 8.63, 16.251], [9.524, 2.637, 19.256], [2.296, 3.402, 22.884], [0.518, 0.991, 19.642], [9.532, 9.344, 18.559], [2.237, 2.505, 19.217], [5.797, 4.868, 21.491], [5.797, 7.393, 21.298], [5.83, 2.3, 19.194], [5.6, 6.03, 17.679], [5.932, 3.466, 17.423], [7.577, 6.122, 19.571], [7.547, 0.735, 21.782], [0.546, 5.987, 21.78], [6.716, 1.633, 14.878], [10.224, 1.966, 17.487], [7.546, 2.109, 23.252], [0.548, 0.737, 21.783], [8.613, 6.989, 17.278], [7.548, 5.984, 21.78], [9.299, 7.393, 21.298], [5.796, 8.65, 22.879], [2.297, 10.121, 21.492], [0.765, 0.442, 15.74], [6.05, 6.492, 15.049], [6.505, 9.239, 14.772], [7.575, 4.398, 14.862], [2.246, 1.182, 17.638], [9.565, 7.458, 15.729], [5.418, 2.054, 16.007], [5.863, 0.898, 17.724], [0.774, 8.193, 15.98], [8.998, 4.312, 17.018], [5.571, 8.076, 15.777], [2.211, 9.01, 13.881], [6.127, 8.714, 17.463], [0.64, 9.668, 14.462], [2.479, 7.466, 15.838], [1.23, 2.421, 16.228], [4.158, 8.742, 19.177], [3.648, 3.724, 13.706], [1.963, 9.22, 18.2], [7.629, 3.531, 19.273], [2.964, 6.655, 14.242], [0.782, 3.306, 13.422]]}, "run_times": ["melt and quench of 2 cells with the learned potential PET-MAD, 64 runs (166 atoms): 3,446 to 5,649 s each on 4 vCPUs (AMD EPYC).", "r²SCAN relaxation, 128 runs (166 atoms): 92 to 744 s each on 16 vCPUs (AMD EPYC, Intel Xeon).", "HSE06 single point, 4 runs (166 atoms): 446 to 1,304 s each on 16 vCPUs (AMD EPYC, Intel Xeon)."]}